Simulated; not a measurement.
{"formula": "Ga12Al6Sn", "space_group": "R-3m", "property": "relaxed structure and formation energy", "method": {"name": "r²SCAN", "program": "dft", "known_error": "On alloys and other crystals with few anions or none in our tests, it missed measured formation enthalpies by 0.05 eV per atom and volumes by 1.5% on average. Its competing phases and elements may have used any of our builds. Put on one zero, their energies agreed within 0.13 meV per atom in nine of ten, but about one magnetic run in fifty ended in another state."}, "notes": ["A learned potential took the relaxation's first steps, and DFT finished it. No distortion of lower symmetry was looked for, except any that an order of spins or orbitals brings, so the crystal may be unstable against one.", "The values with spin–orbit coupling rest on a further run, with no atom moved. All the others leave it out.", "The hull is built from a list of measured and predicted phases of these elements, in the same method. Most of those were relaxed by a learned potential and then loosely by DFT, which in a few left the potential's cell as it was.", "The states at the Fermi level are averaged over about 0.1 eV.", "A label such as Ga1 counts that element's sites, in the structure's order.", "The formation energy is relative to α-Ga, fcc Al and grey Sn.", "Our list of phases has no other structure of this formula, so none was compared.", "r²SCAN puts grey tin, the reference for Sn, about 0.1 eV per atom too far below white tin, the metal (against the real difference in Mehl et al., arXiv:2010.07168). So a metal's formation energy can be about 0.1 eV too high for each Sn atom, as our fit to measured intermetallics also finds, with a wide scatter. That changes its energy above the hull only where elemental Sn is a competing phase."], "structure": {"cell": {"a": 12.286, "c": 8.132}, "sites": [["Ga", "18f", 0.383, 0, 0], ["Ga", "18h", 0.0911, 0.9089, 0.7511], ["Al", "18h", 0.1243, 0.8757, 0.0721], ["Sn", "3b", 0, 0, 0.5]], "relaxed_in": "r²SCAN", "before_relaxation": {"source": "a calculated one from the Alexandria database", "space_group": "R-3m", "cell": {"a": 12.443, "c": 8.239}, "sites": [["Ga", "18f", 0.3842, 0, 0], ["Ga", "18h", 0.0911, 0.9089, 0.7538], ["Al", "18h", 0.1254, 0.8746, 0.0701], ["Sn", "3b", 0, 0, 0.5]]}}, "values": {"formation_energy_eV_per_atom": 0.085, "energy_above_hull_meV_per_atom": 85, "cohesive_energy_eV_per_atom": 3.01, "band_gap_eV": 0.0, "states_at_fermi_level_per_eV_per_atom": 0.33, "unenhanced_sommerfeld_coefficient_mJ_per_K2_per_mol_of_atoms": 0.79, "density_g_per_cm3": 5.24, "volume_Å3_per_atom": 18.65, "magnetic_order": "none", "formation_energy_with_spin_orbit_eV_per_atom": 0.085, "band_gap_with_spin_orbit_eV": 0.0, "states_at_fermi_level_with_spin_orbit_per_eV_per_atom": 0.34, "dimensions_of_bonding": 3, "is_polar": false, "nearest_neighbours_Å": {"Ga–Ga": 2.68, "Ga–Al": 2.7, "Ga–Sn": 2.82}, "neighbours": {"Ga1": "5 Ga (2 at 2.68, 1 at 2.88 and 2 at 2.91 Å) and 4 Al (2 at 2.72 and 2 at 2.81 Å)", "Ga2": "2 Ga at 2.68 Å, 4 Al (1 at 2.70, 2 at 2.77 and 1 at 2.81 Å) and 1 Sn at 2.82 Å", "Al": "8 Ga at 2.70 to 2.81 Å and 2 Al at 2.89 Å", "Sn": "6 Ga at 2.82 Å"}, "lowest_mixture_of_other_formulas": [{"formula": "Ga", "share_of_atoms": 0.632}, {"formula": "Al", "share_of_atoms": 0.316}, {"formula": "Sn", "share_of_atoms": 0.053}], "energy_above_that_mixture_meV_per_atom": 85}, "notes_on_the_results": {"notes": ["No moments survive from a start with parallel spins."]}, "run_times": {"relaxation_and_ground_state": ["The learned potential PET-MAD, first guess at the structure, which DFT may not use (19 atoms): 12 s on 4 vCPUs (Intel Xeon).", "r²SCAN single point, 2 runs (19 atoms): 10 s (5×5×5 k-mesh, light settings) and 13 s (3×3×3 k-mesh, spin-polarised) on 4 vCPUs (AMD EPYC).", "r²SCAN single point, 2 runs (19 atoms): 8 s (5×5×5 k-mesh, spin-polarised, light settings) and 10 s (256 k-points) on 16 vCPUs (AMD EPYC).", "r²SCAN relaxation, 2 runs (19 atoms): 10 s (5×5×5 k-mesh, 6 steps) and 19 s (256 k-points, 5 steps) on 16 vCPUs (AMD EPYC).", "r²SCAN single point with band energies (19 atoms, 175 k-points, bands at 103 k-points): 24 s on 16 vCPUs (Intel Xeon).", "r²SCAN single point with density of states (19 atoms, 4×4×4 k-mesh, 8×8×8 k-mesh for the density of states): 12 s on 16 vCPUs (AMD EPYC).", "r²SCAN+SOC single point with density of states (19 atoms, 4×4×4 k-mesh, 8×8×8 k-mesh for the density of states): 33 s on 16 vCPUs (AMD EPYC).", "Together these used 33 vCPU-minutes."]}}